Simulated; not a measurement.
{"formula": "C10H8O2", "space_group": "P-1", "property": "relaxed structure and formation energy", "method": {"name": "r²SCAN+rVV10", "program": "dft", "known_error": "On molecular and organic crystals with hydrogen in our tests, none with a Hubbard U, it put 14 formation energies 0.1 eV per atom below their measured enthalpies, and made volumes 5% too small, on average. Its competing phases and elements may have used any of our builds. Put on one zero, their energies agreed within 0.13 meV per atom in nine of ten, but about one magnetic run in fifty ended in another state."}, "notes": ["The hull is built from a list of measured and predicted phases of these elements, in the same method. Most of those were relaxed by a learned potential and then loosely by DFT, which in a few left the potential's cell as it was.", "The formation energy leaves out zero-point energy, which matters with so much hydrogen.", "The cohesive energy is relative to free atoms, and not to free molecules.", "An organic compound can lie far above the hull and still keep, since its bonds change only over high barriers.", "The groups are judged by their atoms' distances, and leave out bonds to metals.", "A label such as C1 counts that element's sites, in the structure's order.", "The formation energy is relative to graphite, H₂ molecules and O₂ molecules.", "Our list of phases has no other structure of this formula, so none was compared.", "In a crystal of molecules, the gap in r²SCAN+rVV10 was typically 35 to 45% narrower than by G₀W₀ in our tests."], "caution": "Some of these results are doubtful; see the notes after them.", "values": {"formation_energy_eV_per_atom": -0.04, "energy_above_hull_meV_per_atom": 345, "cohesive_energy_eV_per_atom": 5.11, "band_gap_eV": 2.95, "gap_is_direct": false, "least_direct_gap_eV": 3.0, "density_g_per_cm3": 1.44, "volume_Å3_per_atom": 9.25, "magnetic_order": "none", "covalent_groups_of_non_metals_per_formula_unit": {"C10H8O2": 1}, "dimensions_of_bonding": 0, "is_polar": false, "nearest_neighbours_Å": {"C–H": 1.07, "C–C": 1.2, "C–O": 1.23}, "neighbours": {"C1, C2, C5 and C6": "1 H at 1.08 Å and 2 C at 1.38 to 1.40 Å (C–C–C 119 to 121°)", "C3": "2 H at 1.09 Å (109° apart), 1 O at 1.44 Å and 1 C at 1.45 Å (O–C–C 113°)", "C4": "1 O at 1.36 Å and 2 C at 1.39 and 1.41 Å", "C7": "3 C (1 at 1.40, 1 at 1.41 and 1 at 1.46 Å)", "C8": "2 C at 1.20 and 1.45 Å (177° apart)", "C9": "1 H at 1.07 Å and 1 C at 1.20 Å", "C10": "1 H at 1.10 Å, 1 O at 1.23 Å and 1 C at 1.46 Å (O–C–C 124°)", "H1, H2, H3, H4, H5, H6, H7 and H8": "1 C at 1.07 to 1.10 Å", "O1": "2 C at 1.36 and 1.44 Å (118° apart)", "O2": "1 C at 1.23 Å"}, "lowest_mixture_of_other_formulas": [{"formula": "C", "share_of_atoms": 0.45}, {"formula": "H2O", "space_group": "R-3", "share_of_atoms": 0.3, "formation_energy_eV_per_atom": -1.067, "structure_is_from": "the Materials Project"}, {"formula": "CH4", "space_group": "I-43m", "share_of_atoms": 0.25, "formation_energy_eV_per_atom": -0.258, "structure_is_from": "the Materials Project"}], "energy_above_that_mixture_meV_per_atom": 345}, "measured": ["Measured at 298 K: a = 4.476 Å, b = 10.043 Å, c = 10.057 Å, α = 66.98°, β = 80.22° and γ = 87.63° (Acta Crystallographica E, 2006; COD 2210951). The relaxed volume is 9.7% smaller. In the measured cell, the relaxed fractional coordinates put every atom but H within 0.13 Å of its measured place, and every H within 0.33 Å. A measured place of H is often rough, above all where it was found with X-rays, which hardly see H and put it too near the atom that it is bonded to. One C atom's nearest C in the measured crystal lies at 1.17 Å, and in the relaxed one those two lie 1.20 Å apart. Either the calculation or the measurement may be at fault, since published coordinates are often much less sure than the cell.", "Measured: volume 9.95 Å³/atom (296 K, diffraction).", "Measured: volume 9.27 Å³/atom (295 K, diffraction)."], "structure": {"cell": {"a": 4.1, "b": 10.025, "c": 9.87, "alpha": 67.47, "beta": 81.04, "gamma": 88.14}, "sites": [["C", "2i", 0.0066, 0.2831, 0.5078], ["C", "2i", 0.0733, 0.1826, 0.3177], ["C", "2i", 0.059, 0.8034, 0.9584], ["C", "2i", 0.1054, 0.7051, 0.7697], ["C", "2i", 0.1281, 0.178, 0.4548], ["C", "2i", 0.167, 0.605, 0.5795], ["C", "2i", 0.2255, 0.5964, 0.7185], ["C", "2i", 0.2302, 0.9424, 0.8763], ["C", "2i", 0.3741, 0.0578, 0.8136], ["C", "2i", 0.4151, 0.4775, 0.8051], ["H", "2i", 0.0501, 0.2782, 0.615], ["H", "2i", 0.1078, 0.7607, 0.0728], ["H", "2i", 0.2077, 0.1854, 0.0402], ["H", "2i", 0.1711, 0.0991, 0.2801], ["H", "2i", 0.2689, 0.0906, 0.5213], ["H", "2i", 0.2622, 0.521, 0.5421], ["H", "2i", 0.4973, 0.1613, 0.7608], ["H", "2i", 0.4623, 0.4773, 0.9121], ["O", "2i", 0.1749, 0.6935, 0.9035], ["O", "2i", 0.479, 0.6196, 0.2347]], "relaxed_in": "r²SCAN+rVV10", "before_relaxation": {"source": "a measured one from the Crystallography Open Database", "space_group": "P-1", "cell": {"a": 4.476, "b": 10.043, "c": 10.057, "alpha": 66.98, "beta": 80.22, "gamma": 87.63}, "sites": [["C", "2i", 0.0004, 0.2864, 0.4957], ["C", "2i", 0.063, 0.1879, 0.3108], ["C", "2i", 0.0804, 0.8009, 0.9575], ["C", "2i", 0.1139, 0.7044, 0.7705], ["C", "2i", 0.1195, 0.1847, 0.4424], ["C", "2i", 0.1718, 0.607, 0.585], ["C", "2i", 0.2338, 0.5995, 0.7186], ["C", "2i", 0.2414, 0.94, 0.8747], ["C", "2i", 0.3692, 0.0517, 0.8132], ["C", "2i", 0.4233, 0.4851, 0.7999], ["H", "2i", 0.037, 0.2824, 0.5855], ["H", "2i", 0.1067, 0.7675, 0.0591], ["H", "2i", 0.1346, 0.1858, 0.0457], ["H", "2i", 0.1433, 0.1181, 0.2765], ["H", "2i", 0.2398, 0.1128, 0.4961], ["H", "2i", 0.2497, 0.5376, 0.5497], ["H", "2i", 0.473, 0.139, 0.767], ["H", "2i", 0.4758, 0.488, 0.8843], ["O", "2i", 0.1836, 0.6921, 0.9022], ["O", "2i", 0.4833, 0.6132, 0.235]]}}, "notes_on_the_results": {"notes": ["DFT reaches this structure both by itself and after a learned potential has taken the relaxation's first steps. No distortion of lower symmetry was looked for, except any that an order of spins or orbitals brings, so the crystal may be unstable against one.", "Its volume ends 10% smaller and its cell's a ends 8% shorter than in the measured structure from which it began. The calculation leaves out thermal and zero-point expansion.", "The strongest bonds, judged by their lengths, form separate C₁₀H₈O₂ groups, and the shortest contact between those is H–H at 2.02 Å. Between atoms other than H it is C–O at 3.15 Å.", "No moments survive from a start with parallel spins.", "The band gap is indirect, from the zone-boundary point k = (0, 0.5, 0.5) to a point near k = (0.13, −0.08, 0.13). The least direct gap lies at a point near k = (0.04, 0.33, 0.37). Here k is in the reciprocal axes of the conventional cell."]}, "run_times": {"relaxation_and_ground_state": ["The learned potential PET-MAD, first guess at the structure, which DFT may not use (40 atoms): 17 s on 4 vCPUs (AMD EPYC).", "r²SCAN+rVV10 single point, 2 runs (40 atoms, 24 k-points, spin-polarised): 11 to 13 s each on 16 vCPUs (Intel Xeon).", "r²SCAN+rVV10 relaxation, 5 runs (40 atoms): from 8 s (120 k-points, 2 steps) to 19 s (16 k-points, 13 steps) on 16 vCPUs, summing to 66 s.", "r²SCAN+rVV10 single point with band energies, 2 runs (40 atoms, 30 k-points): 5 s (bands at 37 k-points) and 7 s (bands at 97 k-points) on 16 vCPUs (AMD EPYC).", "Together these used 28 vCPU-minutes."]}}